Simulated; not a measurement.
{"formula": "La2W2C3", "space_group": "C2/m", "property": "optical response and colour of a metal", "method": {"name": "r²SCAN", "program": "dft", "known_error": "In our tests on 21 metals, its reflectance near 633 nm missed the measured one by 4 percentage points in the median, but by 19 to 28 in copper, TiN and AuAl₂, and in an earlier test by 38 in VN."}, "notes": ["The spectrum is that of independent particles, without local fields or spin–orbit coupling. The free electrons' damping isn't calculated, but taken as 0.1 eV. The transitions between bands are smeared by 0.1 eV, and their lifetimes, which would smooth peaks and dips, are left out.", "A reflectance is a flat surface's at normal incidence, and the colour is that of its mirror reflection in daylight. They and ε are means over polarisations. The film is free-standing and has that mean ε, and the sunlight is AM1.5G. The sphere is far smaller than the wavelength, and a value for a range is a mean over photon energy.", "r²SCAN misplaces the f levels of La, so the transitions from or to them are unreliable.", "The lowest plasmon is taken as the first energy at which ε₁ rises through zero with an ε₂ under 2, or under 5 if that zero is sharp. The strongest peak of energy loss can lie far higher. Over 8 eV ε₁ often grazes zero, so the plasmon can be many eV wide, and another zero could have counted. Its energy hasn't been tested against measurement."], "structure": {"cell": {"a": 12.561, "b": 3.439, "c": 6.021, "beta": 117.32}, "sites": [["La", "4i", 0.3959, 0, 0.1977], ["W", "4i", 0.16, 0, 0.3194], ["C", "2a", 0, 0, 0], ["C", "4i", 0.2549, 0, 0.7213]], "relaxed_in": "r²SCAN", "starting_structure": "a calculated one, made by putting other elements into a structure from the Materials Project or the Crystallography Open Database and relaxing it with the learned potential PET-OMat"}, "values": {"unscreened_plasma_energy_of_free_electrons_eV": 3.19, "least_unscreened_plasma_energy_over_polarisations_eV": 2.61, "polarisation_of_plasmon_and_onset": "in the direction in which the crystal conducts best", "lowest_plasmon_eV": 15.44, "interband_onset_eV": null, "reflectance_percent": {"450 nm": 41, "550 nm": 44, "633 nm": 51, "650 nm": 53}, "permittivity_at_633_nm": {"ε1": -1.7, "ε2": 14}, "interband_ε2": {"0.5 eV": 45, "0.75 eV": 37, "1 eV": 29, "1.25 eV": 28, "1.5 eV": 22, "2 eV": 13, "3 eV": 11, "5 eV": 9.5}, "plasmonic_quality_−ε1/ε2_at_633_nm": 0.12, "colour_CIELAB": {"L*": 72, "a*": 4, "b*": 3, "C*": 5}, "sunlight_absorbed_by_an_opaque_piece_percent": 48, "daylight_through_a_10_nm_film_percent": 35, "width_of_hyperbolic_range_eV": 0.0, "absorption_of_a_small_sphere_in_water_um2_per_um3": {"400 to 700 nm": 18, "700 to 1350 nm": 5.7}, "mean_interband_ε2_from_800_to_2500_nm": 31}, "ground_state": {"method": "r²SCAN", "program": "dft", "energy_above_hull_meV_per_atom": 24, "magnetic_order": "none"}, "notes_on_the_results": {"notes": ["The free electrons' plasma energy is 3.19 eV (3.8 at 45° from a, 3.1 along b and 2.6 at 18° from c). The plasmon is given for light polarised in the direction in which the crystal conducts best. That polarisation's ε₁ first rises through zero at 2.38 eV, but with an ε₂ of 12 that is too damped to count as a plasmon. The lowest zero that is sharp, or has little loss, is the plasmon at 15.44 eV.", "For light polarised in the direction in which the crystal conducts best, the ε₂ of the transitions between bands is already over 1 at 0.3 eV, the lowest energy that is looked at, so no onset is given. A clear window, in which it stays under 1 just above the plasmon, is looked for only where the plasmon lies under 5 eV.", "At 633 nm, by axis, ε is −6.5 + 16i at 53° from a, 0.14 + 13i at 26° from c and 1.2 + 14i along b. Depending on the polarisation, the reflectance runs from 46 to 59%, a contrast of 13 points.", "The absorption of a small sphere of it in water has no strong, clear peak between 0.5 and 5 eV, but rises to 38 μm² per μm³ by 5 eV. The sphere's plasmon needs ε₁ near −3.5 and a small ε₂.", "From 5.05 eV to 8 eV, the highest that is looked at, ε₁ is negative for one polarisation and positive for another, and that is the widest of several such stretches. But to count as hyperbolic it has to be larger in size than ε₂ in both, and no such range is 0.05 eV wide. Within that stretch it comes nearest at 6.12 eV, where ε is −2.2 + 7.4i along b and 2.2 + 7.5i at 29° from c.", "The remaining notes are on the crystal's structure and ground state.", "The crystal lies 24 meV per atom above another structure of this formula, one built by analogy with a form of Pr₂Mo₂C₃, in space group P2_1/c."]}, "run_times": {"this_property": ["r²SCAN single point with independent-particle optics (7 atoms, 512 k-points, 256-point k-mesh for the optics, 101 bands, k·p interpolation between the k-points): 92 s on 4 vCPUs (Intel Xeon)."]}}